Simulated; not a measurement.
{"formula": "In3AlO6", "space_group": "R-3", "property": "surface energy and band edges", "of": {"face": "(1 1 -2 0)", "terminations": ["half a plane of O, with O at 0.14 Å and 2 In at 0.71 Å beneath it as cut", "half a plane of O, with In at 0.13 Å and 2 O at 0.54 Å beneath it as cut"]}, "method": {"name": "r²SCAN on a slab, with HSE06 for the band edges that are marked so", "program": "dft", "known_error": "In our tests on ten faces, ionisation energies were on average 0.4 eV off in HSE06 and 0.8 in r²SCAN, and up to 1.1 and 1.7 too low (MgO), and seven faces' affinities 0.3 and 0.4 eV off on average, and up to 0.9 and 1.2; the surface energy is untested."}, "notes": ["The band edges are the crystal's own, and leave out the face's states in the gap, which either side may hold.", "The cut leaves half of one plane on each side, and a face that ends in a whole plane can have very different values.", "The cut breaks 17.8 In–O (2.14 to 2.26 Å) and 2.8 Al–O (1.92 to 1.94 Å) bonds per nm², for the two new faces together.", "The slab's two sides differ, so its energy and stress are their means, and any pair of numbers is in the order of the terminations.", "The slab is bare and stoichiometric. A learned potential (PET-OMat) chose its cut and starting positions, from which r²SCAN relaxed it, with its middle held. A reconstruction may have been missed.", "The remaining notes are on the crystal's structure and ground state.", "The gap of an oxide of Zn, Cd, In or tetravalent Sn in r²SCAN is often half the real one."], "caution": "Some of these results are doubtful; see the notes after them.", "values": {"mean_surface_energy_J_per_m2": 1.5, "ionisation_energy_eV": [6.87, 6.69], "electron_affinity_eV": [4.5, 4.32], "ionisation_energy_hse06_eV": [7.31, 7.55], "electron_affinity_hse06_eV": [3.97, 4.21], "filled_surface_states_above_valence_top_eV": 1.5, "empty_surface_states_below_conduction_bottom_eV": 0.58, "mean_tensile_surface_stress_averaged_over_directions_N_per_m": 1.2, "outer_atoms_move_out_from_slab_middle_A": [{"O": 0.49}, {"O": 0.01}]}, "structure": {"cell": {"a": 8.851, "c": 10.459}, "sites": [["In", "18f", 0.0422, 0.267, 0.2066], ["Al", "3a", 0, 0, 0], ["Al", "3b", 0, 0, 0.5], ["O", "18f", 0.0246, 0.1979, 0.4031], ["O", "18f", 0.0265, 0.1829, 0.8877]], "relaxed_in": "r²SCAN", "starting_structure": "a calculated one from the Alexandria database", "slab": {"atoms": 200, "thickness_A": 22.1, "surface_cell": {"a": 6.19, "b": 17.29, "gamma": 91.9}}}, "ground_state": {"method": "r²SCAN", "program": "dft", "energy_above_hull_meV_per_atom": 25, "magnetic_order": "none"}, "notes_on_the_results": {"notes": ["Relaxing forms new In–O bonds of 2.01 Å in place of severed ones.", "It moves O atoms by up to 3.0 Å, so the values are of a face that has rearranged, and may no longer end as it was cut.", "The slab has a gap of at most 0.3 eV, because its faces have states of their own or charge passes between them. Moments or a larger reconstruction could widen the gap and lower the energy.", "Another cut of this face, which the learned potential puts about as low or lower, wasn't calculated to the end or failed a check."]}, "run_times": {"this_property": ["The learned potential PET-OMat, first guess at the structure, which DFT may not use (20 atoms): 10 s on 4 vCPUs (AMD EPYC).", "The learned potential PET-OMat, screening and relaxations of candidate slabs, 5 runs: from 2.4 min (at most 200 atoms, 1 face) to 6.0 min (at most 128 atoms, 13 faces) on 16 vCPUs, summing to 19 min.", "r²SCAN relaxation in a fixed cell, 7 runs (cell with vacuum): from 39 s (120 atoms, 3 k-points, 5 steps) to 13 min (200 atoms, 18 k-points, 6 steps) on 16 vCPUs (AMD EPYC), summing to 26 min.", "r²SCAN single point, 24 runs: from 10 s (40 atoms, 36 k-points) to 18 min (200 atoms, 36 k-points, cell with vacuum) on 16 vCPUs (AMD EPYC), summing to 84 min.", "r²SCAN single point, 3 runs (20 atoms): from 10 s (4×4×4 k-mesh) to 16 s (72 k-points) on 4 vCPUs (AMD EPYC), summing to 41 s.", "r²SCAN single point with band energies, 3 runs (cell with vacuum): from 3.1 min (180 atoms, 8 k-points, bands at 11 k-points) to 20 min (200 atoms, 36 k-points, bands at 17 k-points) on 16 vCPUs (AMD EPYC), summing to 27 min.", "r²SCAN single point with band energies, 2 runs (20 atoms, bands at 1 k-point): 7 s (32 k-points) and 8 s (54 k-points) on 4 vCPUs (AMD EPYC).", "HSE06 single point with band energies (20 atoms, 54 k-points, bands at 2 k-points): 59 s on 16 vCPUs (Intel Xeon).", "HSE06 single point, 2 runs (120 atoms, cell with vacuum): 62 min (2 k-points) and 2.3 h (8 k-points) on 32 vCPUs.", "HSE06 single point (80 atoms, 4 k-points, cell with vacuum): 52 min on 16 vCPUs (AMD EPYC).", "Together these used 163 vCPU-hours.", "These runs were for 5 cuts of its faces together."]}}